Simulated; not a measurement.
{"formula": "LiYbFeF6", "space_group": "P-1", "property": "a calculation that gave no result", "of": {"calculation": "a fit to the energies of spin orders", "settings": {"transition": "Néel"}}, "method": {"name": "a fit to the energies of spin orders, for the crystal as relaxed in r²SCAN+U (U = 2.5 eV on Fe)", "program": "The DFT code for the ground state"}, "notes": ["The remaining notes are on the crystal's structure and ground state.", "The crystal's structure is within 0.1 Å of space group P-31c.", "r²SCAN binds trivalent Yb too weakly, by about 0.6 eV for each Yb atom beyond its usual error, and divalent YbCl₂ by 0.4, in our tests against measurement. It also puts Yb's filled 4f levels too high, which narrows the gap of a compound of divalent Yb or closes it.", "Beside the open 4f shell of trivalent Ce, Eu or Yb, the gap in r²SCAN+U usually opens at the 4f levels, and was 4 to 8 times too narrow in our tests on five oxides.", "r²SCAN+U can choose the wrong magnetic order, or give one to a crystal that really has none.", "With a U, an order of the d orbitals can distort a crystal far more than it really does."], "caution": "The crystal's structure or ground state is in some doubt; see the notes after the results.", "structure": {"cell": {"a": 5.11, "b": 5.141, "c": 9.705, "alpha": 89.83, "beta": 89.95, "gamma": 60.33}, "sites": [["Li", "2i", 0.3353, 0.3293, 0.2502], ["Yb", "1a", 0, 0, 0], ["Yb", "1b", 0, 0, 0.5], ["Fe", "2i", 0.3344, 0.3324, 0.7504], ["F", "2i", 0.0023, 0.3422, 0.3665], ["F", "2i", 0.0035, 0.345, 0.8654], ["F", "2i", 0.3397, 0.0074, 0.134], ["F", "2i", 0.3437, 0.6584, 0.8664], ["F", "2i", 0.3455, 0.6584, 0.3647], ["F", "2i", 0.348, 0.9945, 0.6338]], "relaxed_in": "r²SCAN+U (U = 2.5 eV on Fe)", "starting_structure": "a guess, made by putting other elements into another crystal's structure, and relaxing or resizing it with learned potentials"}, "ground_state": {"method": "r²SCAN+U", "program": "dft", "energy_above_hull_meV_per_atom": 37, "magnetic_order": "antiferromagnetic", "kind_of_order_is_decided_in_this_method": false}, "notes_on_the_results": {"notes": ["It was stopped before it finished.", "The remaining notes are on the crystal's structure and ground state.", "The crystal's relaxation began in space group P-31c with 18 atoms in the primitive cell, and didn't keep that symmetry.", "The magnetic order is undecided, since the lowest states are too close to rank with confidence."]}, "run_times": {"this_calculation": ["r²SCAN+U single point, with its SCF unconverged, 5 runs (72 atoms, 4×4×4 k-mesh, spin-polarised): 21 to 47 min each on 32 vCPUs (Intel Xeon), summing to 3.1 h.", "r²SCAN+U single point, with its SCF unconverged, 6 runs (spin-polarised): from 9.8 min (36 atoms, 84 k-points) to 76 min (72 atoms, 48 k-points) on 16 vCPUs (Intel Xeon), summing to 4.9 h.", "r²SCAN+U single point, 2 runs (36 atoms, 84 k-points, spin-polarised): 1.8 to 2.2 h each on 16 vCPUs.", "r²SCAN+U single point, 6 runs (spin-polarised): from 36 min (36 atoms, 84 k-points) to 4.1 h (72 atoms, 48 k-points) on 32 vCPUs (Intel Xeon), summing to 14 h.", "r²SCAN+U single point, out of memory, 5 runs (72 atoms, spin-polarised): from 5 s (48 k-points) to 15 s (4×4×4 k-mesh) on 32 vCPUs, summing to 58 s.", "Together these used 694 vCPU-hours."]}}